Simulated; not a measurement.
{"formula": "Pd4Pt2In", "space_group": "C2/m", "property": "plasma frequency and Fermi velocity", "method": {"name": "r²SCAN", "program": "The DFT code and BoltzTraP2 26.3.1", "known_error": "In our tests on 28 metals, its plasma frequencies missed the measured ones by 13% in the median and were mostly too high, most of all in the magnets Fe and FeSn, at 1.7 and 2.6 times the measured."}, "notes": ["BoltzTraP2 interpolated the bands from 1403 irreducible k-points. The sums over the Fermi surface are at 300 K, without spin–orbit coupling. The plasma frequency is Drude's, unscreened. All electrons are taken to have one mean free path λ, which isn't calculated. Correlations that make electrons heavier are left out."], "values": {"plasma_frequency_eV": 3.81, "rms_fermi_velocity_1e5_m_per_s": 3.3, "resistivity_times_mean_free_path_1e-16_ohm_m2": 13.2, "lowest_plasma_frequency_eV": 3.62, "highest_plasma_frequency_eV": 4.0, "resistivity_times_mean_free_path_along_best_axis_1e-16_ohm_m2": 11.2, "resistivity_times_mean_free_path_along_worst_axis_1e-16_ohm_m2": 15.4}, "structure": {"cell": {"a": 8.728, "b": 3.96, "c": 6.382, "beta": 99.07}, "sites": [["Pd", "4i", 0.287, 0, 0.8558], ["Pd", "4i", 0.4286, 0, 0.2897], ["Pt", "4i", 0.1438, 0, 0.4319], ["In", "2a", 0, 0, 0]], "relaxed_in": "r²SCAN", "starting_structure": "a calculated one from the Alexandria database"}, "ground_state": {"method": "r²SCAN", "program": "dft", "energy_above_hull_meV_per_atom": 0, "magnetic_order": "none"}, "notes_on_the_results": {"notes": ["The plasma frequency is 4.00 eV along b, 3.80 at 2° from c and 3.62 at 2° from the normal to the bc plane, with a root mean square of 3.81. On their own k-mesh, these sums have 0.79 states per eV and atom at the Fermi level.", "The resistivity times λ is 11.2 × 10⁻¹⁶ Ω m² along b, 13.8 at 6° from c and 15.4 at 6° from the normal to the bc plane, with a harmonic mean of 13.2."]}, "run_times": {"this_property": ["r²SCAN single point with band energies, 6 runs (7 atoms, 432 k-points): from 9 s (bands at 199 k-points) to 15 s (bands at 320 k-points) on 16 vCPUs (AMD EPYC), summing to 74 s.", "BoltzTraP2, band interpolation and Boltzmann transport, 3 runs (7 atoms, 6 bands): from 5 s (199 irreducible k-points) to 16 s (1,403 irreducible k-points) on 4 vCPUs (AMD EPYC), summing to 27 s.", "Together these used 22 vCPU-minutes."]}}